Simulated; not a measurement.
{"formula": "Ba5SnTe6", "space_group": "C2/m", "property": "spin–orbit splittings at the band edges", "method": {"name": "r²SCAN with spin–orbit coupling", "program": "dft", "known_error": "In our tests on 11 semiconductors with no atom heavier than tellurium, r²SCAN's split-off energies were typically 5% under the measured ones (in Carrier and Wei, arXiv:cond-mat/0403409), while its gaps are usually too narrow, and its spin splittings have had only one test against measurement (Sakano et al., arXiv:1205.3005)."}, "notes": ["The bands, and so the gap, were made self-consistent with spin–orbit coupling, with no atom moved.", "The crystal has an inversion, which with time reversal keeps every level twofold, so no band's spins are split.", "Coordinates of k are in the reciprocal axes of the conventional cell.", "The remaining notes are on the crystal's structure and ground state.", "The gap in r²SCAN+rVV10 is typically 20 to 30% too narrow, by our tests.", "With spin–orbit coupling a gap in r²SCAN+rVV10 is usually too narrow, so it needn't be nearer the real one than the gap without."], "structure": {"cell": {"a": 8.472, "b": 14.67, "c": 8.472, "beta": 109.51}, "sites": [["Ba", "2a", 0, 0, 0], ["Ba", "4g", 0, 0.3315, 0], ["Ba", "4h", 0, 0.1661, 0.5], ["Sn", "2d", 0, 0.5, 0.5], ["Te", "4i", 0.2618, 0, 0.7429], ["Te", "8j", 0.2403, 0.34, 0.7414]], "relaxed_in": "r²SCAN+rVV10", "starting_structure": "a calculated one from the Alexandria database"}, "values": {"r²SCAN_gap_without_the_coupling_eV": 2.0, "r²SCAN_gap_with_the_coupling_eV": 1.88, "valence_top_at": "Γ", "conduction_bottom_at": "zone-boundary point k = (0.5, 0.5, −0.5)", "valence_spin_splitting_meV": 0, "valence_spin_splitting_coefficient_α_eV_Å": 0, "conduction_spin_splitting_meV": 0, "conduction_spin_splitting_coefficient_α_eV_Å": 0}, "ground_state": {"method": "r²SCAN+rVV10", "program": "dft", "energy_above_hull_meV_per_atom": 37, "magnetic_order": "none"}, "notes_on_the_results": {"notes": ["Without the coupling, neither edge is a threefold level that lies clear of the other bands, so no split-off energy is given."]}, "run_times": {"this_property": ["r²SCAN single point, 2 runs (12 atoms): 12 s (3×3×3 k-mesh) and 26 s (84 k-points) on 4 vCPUs (AMD EPYC).", "r²SCAN single point with band energies, 2 runs (12 atoms, 3×3×3 k-mesh): 12 s (bands at 37 k-points) and 16 s (bands at 52 k-points) on 16 vCPUs (AMD EPYC).", "r²SCAN single point with band energies (12 atoms, 3×3×3 k-mesh, bands at 10 k-points): 16 s on 4 vCPUs (AMD EPYC).", "r²SCAN+SOC single point with band energies (12 atoms, 3×3×3 k-mesh, with a search for the band edges over many further k-points): 26 s on 16 vCPUs (AMD EPYC).", "Together these used 18 vCPU-minutes."]}}